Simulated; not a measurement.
{"formula": "CsLaW2O8", "space_group": "C2/c", "property": "band gap", "method": {"name": "HSE06, without phonons or spin–orbit coupling, but for the values that name the coupling", "program": "dft"}, "notes": ["HSE06's band edges were sought on its k-mesh, at points where the ground state's bands lie at or near their edges, and where its own levels pointed to a narrower gap. So a place that symmetry doesn't fix is usually taken from those bands, and is only rough.", "The change that spin–orbit coupling makes to the gap is from HSE06 made self-consistent with it.", "Coordinates of k are in the reciprocal axes of the conventional cell."], "structure": {"cell": {"a": 10.974, "b": 10.924, "c": 7.762, "beta": 130.3}, "sites": [["Cs", "4e", 0, 0.1952, 0.25], ["La", "4e", 0, 0.7738, 0.25], ["W", "8f", 0.1884, 0.4978, 0.7272], ["O", "8f", 0.0244, 0.3968, 0.9745], ["O", "8f", 0.1396, 0.0733, 0.7022], ["O", "8f", 0.1827, 0.4348, 0.4291], ["O", "8f", 0.2343, 0.1539, 0.143]], "relaxed_in": "r²SCAN", "starting_structure": "a calculated one from the Materials Project"}, "values": {"band_gap_eV": 5.28, "gap_type": "indirect, but nearly direct", "valence_top_at": "Γ", "conduction_bottom_at": "near k = (0, 0.52, 0)", "least_direct_gap_eV": 5.3, "least_direct_gap_at": "near k = (0, 0.27, 0)", "band_gap_with_spin_orbit_eV": 5.24, "least_direct_gap_with_spin_orbit_eV": 5.26}, "ground_state": {"method": "r²SCAN", "program": "dft", "energy_above_hull_meV_per_atom": 0, "band_gap_eV": 4.21, "band_gap_with_spin_orbit_eV": 4.17, "magnetic_order": "none"}, "notes_on_the_results": {"on_the_method": {"known_error": "In our tests on 35 oxides of early transition metals to which it gave over 4 eV, HSE06's gap was always wider than the measured one, mostly an edge of absorption, by 1.0 eV on average."}}, "run_times": {"this_property": ["HSE06 single point with band energies, 2 runs (24 atoms): 23 s (12 k-points, bands at 2 k-points) and 25 s (16 k-points, bands at 4 k-points) on 16 vCPUs (Intel Xeon).", "HSE06+SOC single point with band energies (24 atoms, 12 k-points, bands at 2 k-points): 1.7 min on 32 vCPUs (Intel Xeon).", "Together these used 68 vCPU-minutes."]}}